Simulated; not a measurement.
{"series": "Guests put into the same voids of amorphous Ti₄₂Si₈N₅₀", "what_changes": "the guest", "about": "These values are gathered from the members' own records, and the series may have further members that aren't given here. A pair of members is compared in the methods that have both. The methods disagree on it if two put it in opposite orders, each by more than any stated margin, and it's otherwise too close to tell if one is within that margin. Signs are counted likewise. A percentage is null where the mean size is within the margin. Agreement between methods doesn't show that they're right.", "quantities": [{"quantity": "the mean solution energy of an extra atom that was put into a void, against its element, in eV", "methods_and_checks": ["Plane-wave PAW DFT, on paths that a learned potential proposed, in cells of 100 to 120 atoms that learned potentials quenched. The other methods are single points on them, and PBEsol's and RPBE's are scaled to their own volumes. This missed its check. It rests on three loose measurements of Cu's activation energy, with a mark of 25% on average. The last probably includes the energy of solution, and our mean top over the element is 58% under it. We found no value that we could use for amorphous Ta–N, Ta–Si–N, Ti–Si–N, W–N or a carbide. In 32 scored cases in metallic glasses the same barrier was on average 53% off, and too low in all. So these single hops' barriers and rates shouldn't be taken for those of long-range diffusion. No solution energy was checked. Sites differ, so in nitrides and carbides a case's mean solution energy has a standard error of about 0.24 eV (34% of its typical size), and its mean barrier one of 0.23 eV (18%). In other hosts those are 0.16 eV (26%) and 0.18 eV (16%)."], "members": [{"member": "Li", "note": "Its record has doubts on 1 of 6 places.", "r²SCAN": -1.03, "PBEsol": -1.1, "RPBE": -0.84}, {"member": "Be", "r²SCAN": -0.54, "PBEsol": -0.72}, {"member": "B", "note": "In 1 of 6 places it took a host atom's site. Its record has doubts on 1 of 6 places.", "PBEsol": -0.01, "RPBE": 0.27}, {"member": "Na", "note": "Its record has doubts on 1 of 6 places.", "RPBE": 0.04}, {"member": "Mg", "PBEsol": -0.77, "RPBE": -0.27}, {"member": "Al", "note": "In 1 of 6 places it took a host atom's site.", "PBEsol": -0.58, "RPBE": -0.08}, {"member": "Si", "note": "In 1 of 6 places it took a host atom's site. Its record has doubts on 1 of 6 places.", "r²SCAN": 0.38, "PBEsol": 0.05, "RPBE": 0.53}, {"member": "P", "note": "In 2 of 6 places it took a host atom's site. Its record has doubts on 2 of 6 places.", "PBEsol": -0.33, "RPBE": -0.06}, {"member": "K", "note": "Its record has doubts on 1 of 6 places.", "r²SCAN": 0.89, "PBEsol": 0.58, "RPBE": 1.33}, {"member": "Ti", "PBEsol": -2.05, "RPBE": -1.26}, {"member": "V", "r²SCAN": -0.56, "PBEsol": -0.85, "RPBE": -0.3}, {"member": "Cr"}, {"member": "Mn"}, {"member": "Fe"}, {"member": "Co"}, {"member": "Ni"}, {"member": "Cu", "r²SCAN": 0.69, "PBEsol": 0.47, "RPBE": 0.83}, {"member": "Zn", "note": "In 1 of 6 places it took a host atom's site. Its record has doubts on 2 of 6 places.", "r²SCAN": 0.6, "PBEsol": 0.34, "RPBE": 0.78}, {"member": "Ga", "note": "In 1 of 6 places it took a host atom's site. Its record has doubts on 2 of 6 places.", "r²SCAN": 0.48, "PBEsol": 0.1, "RPBE": 0.63}, {"member": "Ge", "note": "In 1 of 6 places it took a host atom's site. Its record has doubts on 2 of 6 places.", "r²SCAN": 0.8, "PBEsol": 0.52, "RPBE": 0.95}, {"member": "Y", "note": "In 1 of 6 places it took a host atom's site. Its record has doubts on 1 of 6 places.", "r²SCAN": -1.6, "PBEsol": -1.97, "RPBE": -1.23}, {"member": "Zr", "note": "Its record has doubts on 2 of 6 places.", "r²SCAN": -1.61, "PBEsol": -2.07, "RPBE": -1.29}, {"member": "Nb", "note": "Its record has doubts on 1 of 6 places.", "PBEsol": -0.93}, {"member": "Mo", "r²SCAN": 0.71, "RPBE": 0.79}, {"member": "Ru", "note": "Its record has doubts on 1 of 6 places.", "PBEsol": 0.52, "RPBE": 0.94}, {"member": "Rh", "PBEsol": 0.17, "RPBE": 0.48}, {"member": "Pd", "note": "Its record has doubts on 3 of 6 places.", "RPBE": 0.1}, {"member": "Ag", "note": "Its record has doubts on 2 of 6 places.", "r²SCAN": 0.94, "PBEsol": 0.79}, {"member": "In"}, {"member": "Sn", "note": "Its record has doubts on 1 of 6 places.", "r²SCAN": 0.81, "RPBE": 1.08}, {"member": "Sb", "note": "5 of 6 places gave a value. Its record has doubts on 1 of 6 places.", "PBEsol": 0.11, "RPBE": 0.73}, {"member": "Hf", "note": "Its record has doubts on 2 of 6 places.", "r²SCAN": -1.42, "PBEsol": -1.91, "RPBE": -1.09}, {"member": "Ta", "PBEsol": -1.01}, {"member": "W", "note": "In 1 of 6 places it took a host atom's site. Its record has doubts on 1 of 6 places.", "r²SCAN": 1.09}, {"member": "Re", "note": "In 1 of 6 places it took a host atom's site. Its record has doubts on 1 of 6 places.", "r²SCAN": 0.99, "PBEsol": 0.62, "RPBE": 1.17}, {"member": "Pt", "note": "In 1 of 6 places it took a host atom's site. Its record has doubts on 1 of 6 places.", "PBEsol": -0.49, "RPBE": -0.32}, {"member": "Au", "note": "Its record has doubts on 1 of 6 places.", "r²SCAN": 0.48, "PBEsol": 0.38, "RPBE": 0.73}, {"member": "Bi", "note": "Its record has doubts on 1 of 6 places.", "PBEsol": 0.51, "RPBE": 1.29}]}, {"quantity": "the mean barrier of the lowest single hop that was found from where it came to rest, in eV", "methods_and_checks": ["Plane-wave PAW DFT, on paths that a learned potential proposed, in cells of 100 to 120 atoms that learned potentials quenched. The other methods are single points on them, and PBEsol's and RPBE's are scaled to their own volumes. This missed its check. It rests on three loose measurements of Cu's activation energy, with a mark of 25% on average. The last probably includes the energy of solution, and our mean top over the element is 58% under it. We found no value that we could use for amorphous Ta–N, Ta–Si–N, Ti–Si–N, W–N or a carbide. In 32 scored cases in metallic glasses the same barrier was on average 53% off, and too low in all. So these single hops' barriers and rates shouldn't be taken for those of long-range diffusion. No solution energy was checked. Sites differ, so in nitrides and carbides a case's mean solution energy has a standard error of about 0.24 eV (34% of its typical size), and its mean barrier one of 0.23 eV (18%). In other hosts those are 0.16 eV (26%) and 0.18 eV (16%)."], "members": [{"member": "Li", "note": "Its record has doubts on 1 of 6 places.", "r²SCAN": 1.31, "PBEsol": 1.3, "RPBE": 1.15}, {"member": "Be", "r²SCAN": 0.98, "PBEsol": 0.88, "RPBE": 0.93}, {"member": "B", "note": "In 1 of 6 places it took a host atom's site. Its record has doubts on 1 of 6 places.", "r²SCAN": 1.33, "PBEsol": 1.31, "RPBE": 1.23}, {"member": "Na", "note": "Its record has doubts on 1 of 6 places.", "r²SCAN": 1.81, "PBEsol": 1.71, "RPBE": 1.63}, {"member": "Mg", "r²SCAN": 1.49, "PBEsol": 1.41, "RPBE": 1.34}, {"member": "Al", "note": "In 1 of 6 places it took a host atom's site.", "PBEsol": 1.25, "RPBE": 1.3}, {"member": "Si", "note": "In 1 of 6 places it took a host atom's site. Its record has doubts on 1 of 6 places.", "r²SCAN": 1.14, "PBEsol": 0.93, "RPBE": 0.97}, {"member": "P", "note": "In 2 of 6 places it took a host atom's site. Its record has doubts on 2 of 6 places.", "r²SCAN": 1.38, "PBEsol": 1.03, "RPBE": 1.18}, {"member": "K", "note": "Its record has doubts on 1 of 6 places.", "r²SCAN": 2.71, "PBEsol": 2.63, "RPBE": 2.48}, {"member": "Ti", "r²SCAN": 1.45, "PBEsol": 1.52, "RPBE": 1.4}, {"member": "V", "r²SCAN": 1.34, "PBEsol": 1.59, "RPBE": 1.43}, {"member": "Cr"}, {"member": "Mn"}, {"member": "Fe"}, {"member": "Co"}, {"member": "Ni"}, {"member": "Cu", "r²SCAN": 1.09, "PBEsol": 1.07, "RPBE": 1.0}, {"member": "Zn", "note": "In 1 of 6 places it took a host atom's site. Its record has doubts on 2 of 6 places.", "r²SCAN": 1.89, "PBEsol": 1.76, "RPBE": 1.78}, {"member": "Ga", "note": "In 1 of 6 places it took a host atom's site. Its record has doubts on 2 of 6 places.", "r²SCAN": 1.57, "PBEsol": 1.43, "RPBE": 1.45}, {"member": "Ge", "note": "In 1 of 6 places it took a host atom's site. Its record has doubts on 2 of 6 places.", "r²SCAN": 1.77, "PBEsol": 1.48, "RPBE": 1.53}, {"member": "Y", "note": "In 1 of 6 places it took a host atom's site. Its record has doubts on 1 of 6 places.", "r²SCAN": 2.2, "RPBE": 2.02}, {"member": "Zr", "note": "Its record has doubts on 2 of 6 places.", "r²SCAN": 1.85, "PBEsol": 1.69, "RPBE": 1.71}, {"member": "Nb", "note": "Its record has doubts on 1 of 6 places.", "r²SCAN": 1.43, "PBEsol": 1.32, "RPBE": 1.37}, {"member": "Mo", "r²SCAN": 1.64, "PBEsol": 1.5, "RPBE": 1.57}, {"member": "Ru", "note": "Its record has doubts on 1 of 6 places.", "r²SCAN": 0.94, "PBEsol": 0.98, "RPBE": 0.9}, {"member": "Rh", "r²SCAN": 0.94, "PBEsol": 0.94, "RPBE": 0.87}, {"member": "Pd", "note": "Its record has doubts on 3 of 6 places.", "r²SCAN": 1.27, "PBEsol": 1.07, "RPBE": 1.09}, {"member": "Ag", "note": "Its record has doubts on 2 of 6 places.", "PBEsol": 1.82, "RPBE": 1.83}, {"member": "In", "r²SCAN": 2.36, "PBEsol": 2.24, "RPBE": 2.15}, {"member": "Sn", "note": "Its record has doubts on 1 of 6 places.", "r²SCAN": 2.33, "PBEsol": 2.1, "RPBE": 2.08}, {"member": "Sb", "note": "5 of 6 places gave a value. Its record has doubts on 1 of 6 places.", "r²SCAN": 2.57, "PBEsol": 2.32, "RPBE": 2.3}, {"member": "Hf", "note": "5 of 6 places gave a value. Its record has doubts on 2 of 6 places.", "r²SCAN": 1.85, "PBEsol": 1.68, "RPBE": 1.7}, {"member": "Ta", "r²SCAN": 1.99, "PBEsol": 1.94, "RPBE": 1.84}, {"member": "W", "note": "In 1 of 6 places it took a host atom's site. Its record has doubts on 1 of 6 places.", "r²SCAN": 1.73, "PBEsol": 1.62, "RPBE": 1.72}, {"member": "Re", "note": "In 1 of 6 places it took a host atom's site. Its record has doubts on 1 of 6 places.", "r²SCAN": 1.74, "PBEsol": 1.68, "RPBE": 1.63}, {"member": "Pt", "note": "In 1 of 6 places it took a host atom's site. Its record has doubts on 1 of 6 places.", "PBEsol": 1.47}, {"member": "Au", "note": "Its record has doubts on 1 of 6 places.", "r²SCAN": 1.88, "PBEsol": 1.7, "RPBE": 1.61}, {"member": "Bi", "note": "Its record has doubts on 1 of 6 places.", "r²SCAN": 3.03, "PBEsol": 2.8, "RPBE": 2.68}]}, {"quantity": "the mean energy at that hop's top, against the guest's element, in eV", "methods_and_checks": ["Plane-wave PAW DFT, on paths that a learned potential proposed, in cells of 100 to 120 atoms that learned potentials quenched. The other methods are single points on them, and PBEsol's and RPBE's are scaled to their own volumes. This missed its check. It rests on three loose measurements of Cu's activation energy, with a mark of 25% on average. The last probably includes the energy of solution, and our mean top over the element is 58% under it. We found no value that we could use for amorphous Ta–N, Ta–Si–N, Ti–Si–N, W–N or a carbide. In 32 scored cases in metallic glasses the same barrier was on average 53% off, and too low in all. So these single hops' barriers and rates shouldn't be taken for those of long-range diffusion. No solution energy was checked. Sites differ, so in nitrides and carbides a case's mean solution energy has a standard error of about 0.24 eV (34% of its typical size), and its mean barrier one of 0.23 eV (18%). In other hosts those are 0.16 eV (26%) and 0.18 eV (16%)."]}]}